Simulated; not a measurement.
{"material": "amorphous SiO₂/largely crystalline HfO₂ with an oxide layer of 50% Mg and 50% Nb, at 10.9×10¹⁴ cations/cm²", "family": "thinner and thicker dipole layers between amorphous silica and largely crystalline hafnia", "design": {"dopant": "Mg", "codopant": "Nb", "share": 50, "cations": 12}, "added_cations_1e14_per_cm2": {"Mg": 5.44, "Nb": 5.44}, "method": "Learned potentials made this structure. NEP89 quenched the two films, and PET-MAD relaxed them, and then, with every mass set to 25 u, melted the middle of the stack at 5000 K, held it at 3200 K for 4.5 ps, cooled it to 1400 K in 9 ps and then to 100 K, and relaxed it. r²SCAN at 500 eV (PAW, Γ point, dipole correction) then relaxed it for up to 12 steps, towards 0.12 eV/Å. Atoms tagged 0 stayed where the potentials put them, and those tagged 2 moved as one body. The undoped stacks' and crystalline oxides' values were calculated beforehand in the DFT code, with the same PAW files. A threshold shift is the vacuum step of a blank, which is the same stack with a layer of HfO₂, less this stack's. The blank's layer has as many cations as this one. What HSE06 adds to the blank is taken from a blank with eight. No cell was tested for whether bonds still join the silica to the hafnia.", "check_against_measurements": "At this dose the method failed its check. With La, Al and Y, mean shifts from the blank were 0.37 V off, where predicting no shift gives 0.29, though the three came out in the measured order. From the stack with no layer, which wasn't the check's zero, they were 0.20 V off. The measured values were interpolated or scaled from other doses, and the other elements and quantities are unchecked at this one. Measured with Mg alone, in other stacks: −0.2 V (Ritzenthaler et al., ICICDT 2015) and −0.5 V (Sato et al., VLSI Symposium 2008), both at unknown doses. No measured shift was compared for Nb.", "limits": "There is no silicon channel, gate metal or fixed charge, and the layer was put at the interface by hand. The potentials have no explicit long-range electrostatics. PET-MAD's energies favour large dipoles more than r²SCAN's do, so it probably exaggerates differences between layers. The slab's free faces can set its gap. The melt's height is fixed by an assumed volume for each oxide, which the added thickness mostly repeats.", "note": "This is one small glass. Its step scatters from glass to glass by 0.6 to 1.2 V, depending on the layer, so only the mean of many is a prediction. A state's shares are as the DFT code divides it among the atoms, and another division would give other shares.", "zero_of_the_shifts": "The blank only adds HfO₂ to HfO₂, which should shift nothing, yet its vacuum step lies 0.41 ± 0.05 V from that of the stack with no layer, for an unknown cause. So the zero of these shifts is unsure by about that much, and those from the blank were mostly more negative than the measured ones. This layer's mean shift is negative from the blank and positive from the stack with no layer, so the calculation doesn't show which way it moves a threshold.", "threshold_shift_of_all_cells_V": {"mean": -0.16, "standard_error": 0.075, "cells": 128, "mean_from_the_stack_with_no_layer": 0.25}, "r2SCAN": {"vacuum_step_hafnia_less_silica_eV": -0.256, "slab_gap_eV": 3.027, "highest_filled_state_shares": {"O": 0.95, "Si": 0.0, "Hf": 0.05, "Nb": 0.0, "Mg": 0.0}, "lowest_empty_state_shares": {"O": 0.33, "Si": 0.0, "Hf": 0.05, "Nb": 0.61, "Mg": 0.01}, "threshold_shift_V": -1.548, "largest_force_left_eV_per_angstrom": 0.072, "dopants": {"Mg": {"effective_coordination_number": 4.02, "oxygen_bond_angstrom": 2.009, "share_of_its_oxygens_on_Si": 0.39, "share_of_its_oxygens_on_Hf": 0.48}, "Nb": {"effective_coordination_number": 4.44, "oxygen_bond_angstrom": 1.915, "share_of_its_oxygens_on_Si": 0.11, "share_of_its_oxygens_on_Hf": 0.63}}, "Si_O_Si_bridges": 44, "oxygens_on_one_Si": 8, "O_O_bonds": 0}, "structure_from_the_learned_potentials": {"cell_angstrom": [10.5, 10.5, 30.0], "elements": "O O Si O O O O Si O O O Si O O O Si O Si Si O O O O O O O Si O Si Si O O O Si O O Si O Si O Si O O O O Si O O Si O Si O O O O Si O O Si O O Si Si O O Si Si O Si Si O O O O Hf O O O O O O O O O Hf Hf O Hf Hf O O Hf O Hf O O O Hf O Hf Hf O O O O O O Hf Hf O O O Hf Hf O O Hf O Hf O O Hf O O O Hf O O O O Hf Hf O Hf O O O Hf O O O O Hf Hf Nb O Nb O O O O O Nb O Mg O O O O Mg O Nb Nb Mg O O O O Nb O O Mg Mg O O Mg O", "tags": "100010011000011001001011001001101010111110011001111100111000010011110011221211122212221211122112112121212221221112121211222212211112221121112121111111111111111111111111111111111", "positions_angstrom": [[6.478, 9.338, 9.843], [10.329, 9.98, 5.444], [3.38, 1.358, 6.147], [6.757, 5.049, 8.341], [0.773, 9.236, 9.869], [6.169, 8.656, 5.644], [4.841, 9.188, 7.826], [4.696, 0.212, 14.021], [6.566, 7.282, 14.775], [3.032, 5.545, 5.219], [8.821, 7.913, 5.52], [7.364, 7.682, 6.187], [7.902, 3.769, 6.372], [8.4, 7.697, 10.345], [3.119, 2.08, 10.452], [0.332, 0.782, 6.262], [10.494, 8.426, 7.552], [4.112, 2.1, 9.172], [10.331, 9.633, 8.641], [9.469, 2.91, 8.368], [9.081, 4.794, 10.382], [4.723, 3.605, 8.968], [5.757, 4.974, 10.847], [5.125, 0.808, 9.549], [10.488, 4.592, 6.664], [1.016, 7.548, 5.253], [10.056, 3.694, 9.661], [3.54, 8.05, 5.881], [9.413, 3.357, 6.807], [6.247, 8.039, 13.402], [1.146, 4.93, 15.005], [0.295, 0.471, 7.866], [10.414, 2.626, 10.83], [10.304, 8.426, 5.922], [7.681, 8.432, 12.784], [1.853, 0.997, 5.827], [0.924, 9.438, 11.484], [9.856, 9.403, 11.957], [2.646, 1.53, 11.907], [7.648, 5.392, 12.565], [0.231, 2.852, 12.428], [9.912, 2.078, 5.94], [6.963, 6.157, 5.884], [7.071, 2.831, 9.906], [0.846, 4.562, 9.137], [3.625, 4.202, 5.985], [1.872, 6.428, 7.384], [9.811, 6.743, 12.153], [7.747, 8.587, 9.173], [3.904, 8.937, 10.359], [6.186, 4.084, 9.545], [1.83, 2.733, 12.65], [3.558, 1.579, 7.754], [3.666, 2.724, 5.295], [5.314, 4.692, 13.615], [4.91, 9.632, 9.387], [3.836, 0.972, 12.842], [4.324, 0.111, 5.68], [2.386, 6.914, 5.901], [5.187, 4.408, 6.352], [7.48, 7.823, 7.787], [8.931, 8.104, 11.843], [4.714, 9.126, 6.225], [2.556, 3.998, 7.208], [1.719, 8.32, 12.292], [9.115, 5.27, 11.921], [6.008, 5.391, 12.373], [10.201, 4.378, 12.742], [6.7, 4.818, 6.73], [1.29, 4.928, 7.62], [2.587, 6.024, 12.609], [8.755, 9.87, 9.004], [6.407, 5.748, 24.717], [1.157, 8.502, 22.956], [1.147, 5.598, 20.652], [1.149, 5.774, 22.765], [2.16, 8.568, 17.645], [9.95, 10.056, 20.989], [7.711, 3.131, 14.587], [4.661, 8.504, 22.944], [4.659, 0.529, 22.76], [6.407, 0.498, 24.712], [4.477, 9.498, 18.609], [2.904, 5.75, 24.711], [9.91, 9.622, 23.254], [8.155, 1.785, 24.349], [2.832, 4.482, 21.159], [8.156, 7.034, 24.346], [1.198, 0.491, 20.618], [6.543, 0.824, 19.013], [0.225, 7.32, 19.906], [4.657, 1.787, 24.343], [4.656, 3.253, 22.954], [2.544, 2.89, 18.898], [7.83, 8.358, 19.348], [9.907, 8.187, 24.781], [4.449, 6.934, 17.208], [8.168, 4.112, 20.335], [6.405, 8.189, 24.768], [4.576, 5.414, 20.583], [4.657, 7.039, 24.338], [7.046, 6.644, 17.27], [6.405, 2.939, 24.778], [7.193, 3.754, 18.586], [1.153, 3.25, 22.953], [9.904, 5.745, 24.717], [8.163, 8.499, 22.956], [3.088, 10.414, 17.18], [9.902, 4.369, 23.246], [9.903, 2.937, 24.774], [6.442, 9.902, 21.152], [8.943, 5.521, 18.928], [8.139, 0.314, 20.434], [2.903, 4.37, 23.246], [9.997, 4.564, 21.131], [2.91, 8.189, 24.768], [0.716, 8.468, 16.1], [9.91, 0.497, 24.726], [5.516, 2.592, 18.313], [2.88, 9.961, 21.062], [2.904, 2.938, 24.774], [2.91, 9.622, 23.243], [8.162, 0.523, 22.768], [4.658, 5.774, 22.761], [6.335, 4.465, 21.095], [1.155, 1.786, 24.346], [2.911, 0.498, 24.71], [1.542, 3.003, 17.074], [1.148, 10.412, 16.194], [8.484, 2.202, 20.48], [7.818, 3.926, 16.64], [6.407, 4.37, 23.248], [8.153, 3.246, 22.954], [1.154, 7.036, 24.345], [1.522, 4.826, 18.716], [6.866, 1.928, 16.784], [8.154, 5.773, 22.765], [2.645, 6.729, 18.091], [4.265, 4.25, 18.898], [4.278, 1.899, 19.916], [1.152, 0.527, 22.765], [1.801, 0.744, 18.626], [6.413, 9.622, 23.243], [4.716, 0.032, 20.358], [1.291, 6.523, 13.748], [2.23, 7.491, 14.976], [0.436, 4.561, 16.688], [3.897, 1.818, 17.393], [9.41, 8.257, 17.074], [9.906, 1.862, 13.394], [9.135, 0.385, 18.363], [8.462, 0.236, 15.401], [5.959, 7.815, 18.205], [7.571, 0.95, 12.238], [3.512, 7.657, 11.765], [6.595, 9.318, 17.05], [10.176, 7.608, 14.578], [0.825, 6.482, 17.112], [1.293, 2.407, 20.371], [8.44, 7.154, 15.606], [9.604, 3.006, 16.976], [7.677, 0.294, 17.192], [8.095, 1.424, 13.901], [7.036, 1.016, 10.382], [1.529, 0.396, 11.715], [3.878, 10.349, 15.347], [2.918, 6.73, 20.023], [9.144, 5.315, 16.062], [9.246, 7.324, 18.769], [5.47, 6.99, 12.382], [5.767, 4.143, 16.343], [5.463, 5.972, 15.771], [0.268, 1.355, 17.274], [5.914, 1.231, 14.319], [5.237, 9.293, 13.389], [5.661, 3.131, 14.678], [5.561, 7.003, 19.819]]}, "structure_after_r2SCAN": {"cell_angstrom": [10.5, 10.5, 30.0], "elements": "O O Si O O O O Si O O O Si O O O Si O Si Si O O O O O O O Si O Si Si O O O Si O O Si O Si O Si O O O O Si O O Si O Si O O O O Si O O Si O O Si Si O O Si Si O Si Si O O O O Hf O O O O O O O O O Hf Hf O Hf Hf O O Hf O Hf O O O Hf O Hf Hf O O O O O O Hf Hf O O O Hf Hf O O Hf O Hf O O Hf O O O Hf O O O O Hf Hf O Hf O O O Hf O O O O Hf Hf Nb O Nb O O O O O Nb O Mg O O O O Mg O Nb Nb Mg O O O O Nb O O Mg Mg O O Mg O", "tags": "100010011000011001001011001001101010111110011001111100111000010011110011221211122212221211122112112121212221221112121211222212211112221121112121111111111111111111111111111111111", "positions_angstrom": [[6.479, 9.375, 9.819], [10.329, 9.98, 5.444], [3.38, 1.358, 6.147], [6.757, 5.049, 8.341], [0.81, 9.254, 9.838], [6.169, 8.656, 5.644], [4.841, 9.188, 7.826], [4.724, 0.337, 13.91], [6.567, 7.411, 14.683], [3.032, 5.545, 5.219], [8.821, 7.913, 5.52], [7.364, 7.682, 6.187], [7.902, 3.769, 6.372], [8.404, 7.72, 10.319], [3.067, 2.135, 10.395], [0.332, 0.782, 6.262], [10.494, 8.426, 7.552], [4.1, 2.118, 9.164], [10.331, 9.633, 8.641], [9.469, 2.91, 8.368], [9.085, 4.851, 10.332], [4.723, 3.605, 8.968], [5.713, 5.051, 10.802], [5.117, 0.835, 9.549], [10.488, 4.592, 6.664], [1.016, 7.548, 5.253], [10.048, 3.72, 9.651], [3.54, 8.05, 5.881], [9.413, 3.357, 6.807], [6.249, 8.156, 13.308], [1.168, 5.103, 14.89], [0.295, 0.471, 7.866], [10.398, 2.66, 10.818], [10.304, 8.426, 5.922], [7.7, 8.514, 12.716], [1.853, 0.997, 5.827], [0.935, 9.512, 11.445], [9.866, 9.469, 11.884], [2.615, 1.616, 11.863], [7.637, 5.517, 12.472], [0.218, 2.92, 12.41], [9.912, 2.078, 5.94], [6.963, 6.157, 5.884], [7.057, 2.878, 9.958], [0.854, 4.567, 9.132], [3.625, 4.202, 5.985], [1.872, 6.428, 7.384], [9.84, 6.804, 12.101], [7.742, 8.61, 9.16], [3.884, 8.98, 10.327], [6.169, 4.113, 9.554], [1.821, 2.824, 12.611], [3.558, 1.579, 7.754], [3.666, 2.724, 5.295], [5.307, 4.807, 13.555], [4.908, 9.664, 9.375], [3.838, 1.072, 12.743], [4.324, 0.111, 5.68], [2.386, 6.914, 5.901], [5.187, 4.408, 6.352], [7.48, 7.823, 7.787], [8.954, 8.164, 11.803], [4.714, 9.126, 6.225], [2.556, 3.998, 7.208], [1.741, 8.411, 12.254], [9.113, 5.345, 11.868], [5.997, 5.499, 12.315], [10.156, 4.431, 12.7], [6.7, 4.818, 6.73], [1.29, 4.928, 7.62], [2.563, 6.099, 12.5], [8.757, 9.88, 8.978], [6.445, 6.012, 24.552], [1.194, 8.766, 22.791], [1.182, 5.856, 20.512], [1.186, 6.038, 22.6], [2.204, 8.799, 17.487], [9.993, 10.283, 20.844], [7.716, 3.295, 14.44], [4.698, 8.768, 22.78], [4.697, 0.793, 22.595], [6.445, 0.762, 24.547], [4.51, 9.749, 18.491], [2.942, 6.013, 24.546], [9.947, 9.886, 23.089], [8.193, 2.049, 24.184], [2.875, 4.742, 20.991], [8.193, 7.298, 24.182], [1.23, 0.74, 20.466], [6.59, 1.062, 18.846], [0.285, 7.582, 19.737], [4.694, 2.051, 24.178], [4.693, 3.516, 22.789], [2.591, 3.142, 18.775], [7.868, 8.708, 19.212], [9.944, 8.451, 24.616], [4.476, 7.157, 17.108], [8.212, 4.332, 20.196], [6.442, 8.453, 24.603], [4.628, 5.668, 20.43], [4.694, 7.303, 24.173], [7.091, 6.932, 17.181], [6.442, 3.203, 24.613], [7.3, 3.942, 18.421], [1.19, 3.514, 22.788], [9.942, 6.009, 24.552], [8.2, 8.763, 22.791], [3.128, 10.651, 17.058], [9.94, 4.633, 23.082], [9.941, 3.201, 24.609], [6.467, 10.169, 20.997], [8.923, 5.828, 18.845], [8.189, 0.538, 20.298], [2.941, 4.634, 23.082], [10.04, 4.811, 20.971], [2.948, 8.452, 24.603], [0.767, 8.699, 15.95], [9.948, 0.76, 24.561], [5.555, 2.875, 18.126], [2.918, 10.236, 20.904], [2.942, 3.202, 24.609], [2.947, 9.885, 23.078], [8.2, 0.787, 22.604], [4.696, 6.038, 22.596], [6.369, 4.693, 20.924], [1.193, 2.049, 24.181], [2.949, 0.761, 24.545], [1.576, 3.23, 16.949], [1.205, 10.644, 16.032], [8.544, 2.424, 20.322], [7.893, 4.099, 16.468], [6.444, 4.634, 23.083], [8.191, 3.51, 22.789], [1.191, 7.3, 24.18], [1.546, 5.064, 18.579], [6.883, 2.128, 16.602], [8.192, 6.037, 22.6], [2.665, 6.959, 17.954], [4.307, 4.523, 18.724], [4.329, 2.178, 19.745], [1.19, 0.791, 22.6], [1.842, 0.987, 18.479], [6.451, 9.886, 23.078], [4.749, 0.316, 20.227], [1.313, 6.687, 13.659], [2.286, 7.656, 14.863], [0.478, 4.782, 16.583], [3.947, 2.054, 17.215], [9.476, 8.483, 16.945], [9.92, 1.936, 13.387], [9.193, 0.617, 18.222], [8.46, 0.385, 15.313], [5.963, 8.081, 18.089], [7.629, 0.953, 12.19], [3.496, 7.677, 11.682], [6.592, 9.539, 16.892], [10.217, 7.811, 14.445], [0.87, 6.703, 16.95], [1.345, 2.657, 20.234], [8.464, 7.384, 15.519], [9.648, 3.205, 16.831], [7.673, 0.509, 17.126], [8.084, 1.54, 13.837], [7.018, 1.051, 10.389], [1.505, 0.477, 11.676], [3.917, 10.47, 15.235], [2.957, 6.981, 19.87], [9.166, 5.543, 15.959], [9.261, 7.615, 18.66], [5.466, 7.099, 12.3], [5.806, 4.335, 16.274], [5.489, 6.159, 15.73], [0.305, 1.567, 17.12], [5.924, 1.378, 14.188], [5.28, 9.433, 13.272], [5.665, 3.263, 14.64], [5.626, 7.273, 19.72]]}, "run_times": ["melt and quench of 2 cells with the learned potential PET-MAD, 64 runs (177 atoms): 2,523 to 6,088 s each on 4 vCPUs (AMD EPYC, Intel Xeon).", "r²SCAN relaxation, 128 runs (177 atoms): 108 to 919 s each on 16 vCPUs (AMD EPYC, Intel Xeon).", "HSE06 single point, 4 runs (177 atoms): 481 to 632 s each on 16 vCPUs (AMD EPYC)."]}